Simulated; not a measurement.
{"film": "Ir", "face": "Ir(100)", "precursor": "Ir(MeCp)(cod)", "co_reactants": ["N2H4"], "abbreviations": {"MeCpH": "1-methylcyclopentadiene, C6H8", "MeCp": "methylcyclopentadienyl, C6H7", "cod": "1,5-cyclooctadiene, C8H12"}, "about": "A calculated cycle of thermal atomic layer deposition (ALD), in growth on one face of the film itself, so it says nothing of nucleation on another material. Its values are calculated, and use a measurement only where they say so. The precursor and the process may never have been tried, and volatility wasn't calculated. * marks an adsorbed species, (g) a gas and (s) a solid. Formulas show which atoms are joined, and no multiple bonds.", "caveat": "In rev-vdW-DF2's tests of this slab with Cl, CO and an adatom, a finer k-mesh than the energies' moved an energy of adsorption by up to 0.009 eV (0.5%), a wider cell (where the site was the same) by 0.02 eV (0.9%), and more held layers by 0.06 eV (3.3%), where the percentages are of those energies' mean size. This face is as it was cut. A real clean Ir(100) takes on a denser, nearly hexagonal top layer, which many adsorbates undo, and which wasn't calculated.", "series": ["Thermal ALD on Ir(100) with N2H4, in which the metal's precursor changes", "Thermal ALD on Ir(100) from Ir(MeCp)(cod), in which the co-reactant changes", "Thermal ALD from Ir(MeCp)(cod) and N2H4, in which the film or its face changes"], "conditions": "Ir(MeCp)(cod) at 10 Pa for 2 s, then N2H4 at 100 Pa for 10 s, each followed by 5 s in vacuum.", "method": {"slab": "The slab was cut from the crystal at rev-vdW-DF2's lattice (a = 3.859 Å), and is 7.7 Å thick, with its lowest 60% of atoms held. In rev-vdW-DF2 its surface energy is 22% above that of the lowest face that was tried, (111).", "dft": "Plane-wave PAW DFT in our DFT code. Each adsorbed fragment and each step was calculated alone on a slab about 11 to 14 Å wide. Learned potentials proposed poses and paths, and rev-vdW-DF2 gave the structures and the adsorbates' harmonic vibrations. r²SCAN+rVV10, optB88-vdW and RPBE are single points on those. optB88-vdW is close kin to rev-vdW-DF2, so their agreement shows little. RPBE has no dispersion, and can leave a molecule unbound on those structures, which acts as a false barrier to its landing, so its kinetics means little for bulky precursors.", "network": "The steps were listed by rule: the loss of each ligand, the scissions of small fragments, chosen transfers of H and of ligands, and the ways to volatile products. A step outside that list may be faster. A metal complex or silane that any of our cycles doses is taken only in the pose in which it lands, even where a step makes it on the face. Some have a form that is lower by 0.2 to about 2 eV, so such a step can be far too slow. A larger ligand breaks down only by the one or two routes that a rough search with the learned potential PET-MAD found easiest, and takes H in one order. That choice matters: for one Ru precursor, adding other cycles' carbon fragments cut the growth 7 to 600 times, and the precursor's own deposition thousands of times.", "rates": "Harmonic transition-state theory, on the adsorbates' own modes less a saddle's lowest, with those under 50 cm⁻¹ raised to that, and ideal gases with their full entropy. There's no tunnelling, and equivalent paths count once. Diffusion and a molecule's landing in its adsorbed state are assumed to have no barrier. An atom joins or leaves a solid, with no barrier, as a bare adatom. On a flat face a lone one usually lies well above the solid, so the last ligand may leave more easily at a real step or island. A metal atom can also do so with one of the face's O, as at a kink, and in a further run with one halogen. Either can give etching, which may or may not be real. Where DFT's layers of a compound film's own elements, or of Al or Zn, gather into islands, atoms also pass straight between those and the solids, which can speed etching as well as growth, though a step's values are a lone adatom's. Other atoms first have to leave theirs.", "simulation": "Our own mean-field rate equations, with 15 sites a nm² and nothing fitted to measurements, ran from the clean face for up to 100 cycles. Residues can go on building up for thousands, so even a growth that isn't marked as still changing may later fall, or stop. By-products never return, one with a metal, Si or B but no C or H leaves no faster than its vapour pressure in that functional allows (where it isn't also a reactant, and the calculated solids and 100 Pa of O2 can make it up; RPBE's is often many powers of ten above the others', and can give false etching), and the face keeps its structure. In a cycle, residues stay on top and block the face, and a solid that their chemical potentials favour is only noted. The precursor was also run by itself, on the steps that all its cycles on this face share, and once more with its metal's carbides, nitrides, oxides and phosphides free to grow and one atomic layer of the film within reach. Any carbon of its own can also become graphite, with no barrier, in a third such run, and in no other. In those three its own O, and its N except on a nitride, are crowded as its other fragments are. No other solid has a surface of its own, so the model can miss the growth of an oxide that ends a real window. The cycles ended sooner only where they repeated exactly, or were very slow to integrate. Any others are marked as still changing if their deposit varied by over 5% plus 0.005 atoms a nm² in the last 30, unless they swing. A swing's mean can depend on the time steps. Bare foreign adatoms that are under 1e-20 a site name no solid, unless the face also holds islands of them, or bare carbon chains.", "crowding": "A fragment's binding weakens as in DFT's layers of it, or of one with the same two or more atoms other than H, and steeply beyond the densest, which a small cell can make too sharp for a large ligand. Any other, and NH3, is raised by the layer's spreading pressure times its van der Waals footprint, and if it's volatile by at most its binding. Any attraction in DFT's layers is left out, unless single atoms gather into islands. A gas with a calculated vapour pressure counts as volatile above 1e-4 Pa, a sharp switch that can itself start or stop the growth. Only this cycle's own layers lend their curves, so another cycle on this face may crowd the same fragment differently. A molecule that may lie on top of the layer takes almost no room, so one that evaporates slowly can pile up past a layer. A metal complex's saddle is raised as its reactants are, and any other by the mean of its two sides. There are no hydrogen bonds between unlike species, so NH3 and H2O are hindered too much. In 5678 of our rev-vdW-DF2 calculations of a fragment or a saddle in a layer of another, made after this rule was chosen, the mean rise was 0.52 eV, and 0.80 eV by this rule, whose mean error was 0.50 eV (77% of the rises' mean size). 40% of those layers were of O, CO, Cl or F, and 75% on pure metals. A full layer can jam, since a step's products need their whole size in it, which can give a false lack of growth. Growth can be very sensitive to those sizes: making one residue 7% smaller cut one cycle's a hundredfold, and giving fragments that differ only in H their own sizes, in place of one, moved some onsets by over 200 K, in several functionals alike. The model also assumes that H crowds only H, that bare metal atoms crowd only each other, that a co-reactant's own O, N, halogen, Si, B, Al or Zn species crowd only each other (but for O beside a halide or oxide precursor), and that all the rest crowd each other. In DFT's layers those groups do crowd each other. The assumption stands in for a real layer's defects and for reactions on top of it, so the groups' amounts can add up to more than a real face holds. One further run has a single group. Where a layer was calculated in two cells, and its lone fragment binds more strongly in the wider one than in the narrower, that gain is left out, as is any smaller repulsion."}, "checks_against_measurements": ["This model missed our pass mark against published processes (70% of each outcome right, and temperatures within 50 K, better than guessing their median and 75% in order). So did an earlier version, whose cases guided its changes. It ran at its own doses, on flat faces, and is fitted to no case, but wasn't built blind to any. Growth counted, self-limited or not, at any temperature that the paper tried, unless one foreign solid stayed favoured. The figures are rev-vdW-DF2's. Its new cases are too few for a pass. Of 6 processes that grew the metal, it grew it in 3, but all of those are just old cases with one more dose. In 6 that grew an oxide or a nitride, it grew no metal, but nothing else either. For 7 precursors, its temperatures of decomposition were a mean 219 K from the published ones (42% of the absolute temperature; +162 K with its sign), or 120 K (23%; +40 K) if their carbon can become graphite, against 85 K for guessing their median. Many of the published ones are only upper bounds, and one is disputed. On the old cases, which are no test of the changes, it grew the metal in 19 of the 24 that did (RPBE in 4, and rev-vdW-DF2 in 2 if every adsorbate crowds every other), and wrongly in 3 of the 11 that didn't. It was off by 78 K (16%; +58 K) in 18 lowest reported temperatures of growth, against 47 K for guessing, and by 267 K (50%; +255 K) in 8 of decomposition, or 126 K (24%; +37 K) with graphite, against 86 K. Temperatures outside 50 to 650 °C count as those ends, and without graphite 9 of the 15 precursors didn't decompose below 650 °C. Most of the processes that grew the metal burn the ligands of Ru, Rh or Ir, and none confirms the model's growth from a chloride, or of a silicide or an aluminide.", "The model also missed our pass mark on published processes for Co, Cu, Ni, Pt, W and four nitrides, with no silicide or aluminide among them. They were listed beforehand, but the model was then changed after runs on closely related cycles, and a few weren't calculated. In rev-vdW-DF2 it grew the metal in 13 of 15 that did (7 if every adsorbate crowds every other, and 4 in RPBE), though two of those were only a Cu precursor's own decomposition. The count stayed at 13 until more of nitrogen's steps were added, which made it 14, but that came after these results had been seen, so the gain is no test. It grew the metal in just 2 of 12 more that had been set aside as poorer tests. It grew a conducting nitride in 2 of 10 that did, and only from 450 °C. Of 28 that gave an oxide, another nitride or nothing, it wrongly grew the conductor in 11 (4 with that crowding), and nothing in 14. With O₂ or O₃ as the only co-reactant, all 12 processes of Co, Cu, Ni and W really gave oxides, but it gave the metal in 7. It was off by a mean 122 K (23% of the absolute temperature; +89 K with its sign) in 11 lowest reported temperatures of growth, most of all on the nitrides, against 79 K for guessing their median. In 11 temperatures of decomposition, many only bounds and none on Cu or Ni, it was off by 264 K (51%; +264 K), or 135 K (26%; +84 K) with graphite, against 66 K. Those figures count as 650 °C the 2 that didn't grow below that, and the 7 that didn't decompose (1 with graphite).", "Against the tabulated enthalpies of 26 whole reactions of 12 precursors (halides, carbonyls and RuO₄), for each molecule of precursor, the mean absolute error was 1.57 eV (47% of the mean size) in rev-vdW-DF2, 1.59 (47%) in r²SCAN+rVV10, 1.94 (57%) in optB88-vdW and 1.76 (52%) in RPBE. Every one was too far uphill in every method, so the methods' spread doesn't show this error. VASP repeated three of them in all but RPBE, and was a further 0.05 to 0.36 eV uphill (2% to 13% of the error). In rev-vdW-DF2, 93 differences between them of over 0.3 eV (5.1 on average) were 15% off, and 95% had the right sign. So rev-vdW-DF2 missed our pass mark (0.5 eV and 15%). For 3 that burn two precursors' ligands, the mean absolute error was 5.53 eV (8.9% of the mean size) in rev-vdW-DF2, 4.46 (7.1%) in r²SCAN+rVV10, 5.67 (9.1%) in optB88-vdW and 4.88 (7.8%) in RPBE. So rev-vdW-DF2 missed our pass mark (the same).", "Against 15 barriers of small molecules on Ru, Rh, Ir and NiAl, derived from measurements (three are those of functionals that match molecular beams, one of them RPBE), the mean absolute error was 0.41 eV (46% of the mean size) in rev-vdW-DF2, 0.50 (55%) in r²SCAN+rVV10, 0.35 (39%) in optB88-vdW and 0.16 (18%) in RPBE. On average rev-vdW-DF2 put the 7 from the gas 0.56 eV (77%) too low, the 5 splittings on the surface 0.29 eV (31%) too low and the 3 recombinations 0.28 eV (22%) too high. In rev-vdW-DF2, 29 differences between them of over 0.2 eV (0.87 on average) were 58% off, and 86% had the right sign. So rev-vdW-DF2 missed our pass mark (0.2 eV and 25%, with differences under 50% off and 85% right in sign). RPBE met it. Trends between faces are barely tested. No measured case had a halogen, a precursor or a large ligand, or was on Mo or a silicide.", "Against 9 binding energies of H, O and small molecules on Ru, Rh and Ir, derived from measurements, the mean absolute error was 0.33 eV (29% of the mean size) in rev-vdW-DF2, 0.49 (43%) in r²SCAN+rVV10, 0.33 (29%) in optB88-vdW and 0.29 (25%) in RPBE. In rev-vdW-DF2, all of them were too strong. RPBE's error is mostly that of NH₃ and two alkanes, which it binds too weakly or not at all. In rev-vdW-DF2, 7 differences between them of over 0.2 eV (0.61 on average) were 25% off, and 100% had the right sign. So rev-vdW-DF2 missed our pass mark (0.2 eV and 25%, with differences under 50% off and 85% right in sign). Trends between faces are barely tested. No measured case had a halogen, a precursor or a large ligand, or was on Mo or a compound."], "this_network": {"fragments": 95, "steps": {"with a saddle": 118, "with no saddle on their lowest proposed path": 2, "with an estimated top": 5, "dropped, since a fragment of theirs falls apart by itself": 1, "left out for want of a value": 1}, "layers": 13, "left_out": ["C2H5* → CH3* + CH2*"]}, "how_steps_are_given": "Each functional's list is the reaction energy and the barrier (electronic, in eV), and log10 of the rate constant per second at 200, 300 and 400 °C. All are for the bare face, and count from reactants that lie apart, so crowding changes them. A rate is the constant times each reactant's coverage, and a landing's is for one site at its dose's pressure. The bonds and the prefactor are rev-vdW-DF2's, and the prefactor goes with the electronic barrier at 300 °C. The lists of fastest steps rank only scissions, chosen transfers and desorption, and not additions or most other reverse steps, which may be faster.", "cycle": {"simulation": "rev-vdW-DF2's at 375 °C", "outcome": "self-limited growth", "its last cycle's balance for each Ir atom, to two figures, without traces but with side reactions, which an endless supply of gas can make huge": "Ir(MeCp)(cod)(g) + 2.3e+07 N2H4(g) → Ir(s) + C2H4(g) + 8 HCN(g) + 1.9e+07 H2(g) + 1.4e+07 N2(g) + 3.9 CH4(g) + 1.7e+07 NH3(g)", "route": "One closed route along that cycle's net flows, for one unit of Ir. Others run beside it, so its net reaction needn't be the balance.", "net": {"reaction": "Ir(MeCp)(cod)(g) + 51/10 N2H4(g) → Ir(s) + 51/5 HCN(g) + 7 H2(g) + 19/5 CH4(g)", "electronic energy, and free energy at 200, 300 and 400 °C with each gas at 1 bar, in eV": {"rev-vdW-DF2": [8.29, -4.91, -7.12, -9.35], "r²SCAN+rVV10": [9.53, -3.67, -5.88, -8.11], "optB88-vdW": [7.21, -5.99, -8.2, -10.43], "RPBE": [5.53, -7.67, -9.88, -12.11]}, "agreement": "The functionals agree on the sign at 300 °C, where they differ by up to 4.00 eV, or 51% of its mean size.", "by_other_methods": {"about": "Enthalpy at 298 K, partly from measurement. The gases and the solid's free atoms are in each method, in Gaussians, with rev-vdW-DF2's vibrations. The atoms condense by their elements' measured enthalpies of sublimation (CRC Handbook, 2000), and a compound forms from its elements in rev-vdW-DF2. It has no spin–orbit coupling, whose lowering of a heavy atom would put deposition further downhill. No rate or simulation uses it. Against the tabulated enthalpies of 12 reductions of gaseous halides and oxides by H₂, the mean absolute error was 0.46 eV (20% of the mean size) in ωB97M-V, 0.55 (23%) in ωB97M(2) and 0.35 (15%) in CCSD(T). So ωB97M-V missed our pass mark (0.5 eV and 15%). On the 26 reactions by which the slabs' methods were checked, the mean absolute error was 0.72 eV (21% of the mean size) in ωB97M-V, 0.85 (25%) in ωB97M(2) and 0.32 (9.4%) in CCSD(T). On the 3 that burn ligands, the mean absolute error was 1.68 eV (2.7% of the mean size) in ωB97M-V, 1.68 (2.7%) in ωB97M(2) and 0.32 (2.1%) in CCSD(T) (on the 1 that gave a value). No scored case had Rh or Ir.", "enthalpy_at_25_°C_eV": {"CCSD(T)": 4.1, "ωB97M-V": 5.38, "ωB97M(2)": 5.18}}}, "doses": [{"dose": "Ir(MeCp)(cod)", "sum": "Ir(MeCp)(cod)(g) → Ir(s) + CCHCHCCCHCHC* + CCHCC* + 7 H2(g) + 2 C*", "steps": [{"step": "Ir(MeCp)(cod)(g) → Ir(MeCp)(cod)*", "rev-vdW-DF2": [-1.7, 0.0, 3.6, 3.6, 3.5], "r²SCAN+rVV10": [-2.11, 0.0, 3.6, 3.6, 3.5], "optB88-vdW": [-1.71, 0.0, 3.6, 3.6, 3.5], "RPBE": [0.1, 0.1, -2.6, -2.3, -2.1]}, {"step": "Ir(MeCp)(cod)* → Ir(cod)* + (MeCp)*", "note": "Its top isn't a converged saddle, but is held where a learned potential's was.", "rev-vdW-DF2": [-4.06, 0.15, 11.5, 11.7, 11.8], "r²SCAN+rVV10": [-4.36, 0.11, 11.9, 12.0, 12.1], "optB88-vdW": [-4.0, 0.19, 11.0, 11.3, 11.5], "RPBE": [-3.33, 0.23, 10.6, 11.0, 11.2], "log10_prefactor": 13.0}, {"step": "Ir(cod)* → Ir(cyclo[CCH2CH2CHCHCH2CH2CH])* + H*", "rev-vdW-DF2": [-0.24, 0.55, 8.3, 9.1, 9.6], "r²SCAN+rVV10": [-0.46, 0.46, 9.3, 9.9, 10.3], "optB88-vdW": [-0.04, 0.7, 6.7, 7.7, 8.4], "RPBE": [0.33, 0.92, 4.4, 5.8, 6.8], "bonds_at_the_saddle": "C–H 1.43 Å", "log10_prefactor": 13.9}, {"step": "Ir(cyclo[CCH2CH2CHCHCH2CH2CH])* → Ir* + cyclo[CCH2CH2CHCHCH2CH2CH]*", "note": "In DFT further bonds parted beyond its top.", "rev-vdW-DF2": [0.47, 2.0, 3.9, 5.3], "r²SCAN+rVV10": [0.46, 1.11, 2.6, 4.5, 5.7], "optB88-vdW": [0.44, 1.26, 1.0, 3.1, 4.6], "RPBE": [0.76, 1.67, -3.3, -0.5, 1.6], "bonds_at_the_saddle": "Ir–C 2.31 Å", "log10_prefactor": 14.2}, {"step": "cyclo[CCH2CH2CHCHCH2CH2CH]* → cyclo[CCCH2CH2CHCHCH2CH2]* + H*", "rev-vdW-DF2": [-0.8, 0.12, 12.7, 12.8, 12.8], "r²SCAN+rVV10": [-0.87, 0.08, 13.0, 13.0, 13.1], "optB88-vdW": [-0.7, 0.16, 12.2, 12.4, 12.5], "RPBE": [-0.66, 0.16, 12.2, 12.3, 12.5], "bonds_at_the_saddle": "C–H 1.45 Å", "log10_prefactor": 13.8}, {"step": "cyclo[CCCH2CH2CHCHCH2CH2]* → cyclo[CCCH2CH2CCHCH2CH2]* + H*", "rev-vdW-DF2": [-0.44, 0.19, 11.9, 12.1, 12.3], "r²SCAN+rVV10": [-0.63, 0.16, 12.3, 12.4, 12.5], "optB88-vdW": [-0.42, 0.26, 11.2, 11.6, 11.8], "RPBE": [-0.45, 0.26, 11.2, 11.5, 11.8], "bonds_at_the_saddle": "C–H 1.53 Å", "log10_prefactor": 13.8}, {"step": "cyclo[CCCH2CH2CCHCH2CH2]* → cyclo[CCCH2CH2CCCH2CH2]* + H*", "rev-vdW-DF2": [-0.57, 0.11, 12.9, 12.9, 12.9], "r²SCAN+rVV10": [-0.53, 0.2, 11.9, 12.1, 12.2], "optB88-vdW": [-0.5, 0.18, 12.1, 12.2, 12.4], "RPBE": [-0.44, 0.22, 11.7, 11.9, 12.1], "bonds_at_the_saddle": "C–H 1.46 Å", "log10_prefactor": 13.9}, {"step": "cyclo[CCCH2CH2CCCH2CH2]* → cyclo[CCCH2CH2CCCH2CH]* + H*", "rev-vdW-DF2": [-0.18, 0.83, 6.0, 7.3, 8.2], "r²SCAN+rVV10": [-0.3, 0.66, 7.8, 8.8, 9.4], "optB88-vdW": [-0.1, 0.91, 5.2, 6.6, 7.6], "RPBE": [-0.09, 0.88, 5.4, 6.8, 7.8], "bonds_at_the_saddle": "C–H 1.55 Å", "log10_prefactor": 14.6}, {"step": "cyclo[CCCH2CH2CCCH2CH]* → cyclo[CCCH2CH2CCCHCH]* + H*", "rev-vdW-DF2": [-0.14, 1.13, 3.8, 5.6, 6.9], "r²SCAN+rVV10": [-0.26, 1.06, 4.6, 6.3, 7.5], "optB88-vdW": [-0.09, 3.3, 5.2, 6.6], "RPBE": [-0.09, 1.17, 3.4, 5.3, 6.6], "bonds_at_the_saddle": "C–H 1.55 Å", "log10_prefactor": 15.6}, {"step": "cyclo[CCCH2CH2CCCHCH]* → cyclo[CCCH2CHCCCHCH]* + H*", "rev-vdW-DF2": [-0.08, 0.92, 4.6, 6.1, 7.1], "r²SCAN+rVV10": [-0.2, 0.89, 4.9, 6.3, 7.3], "optB88-vdW": [0.0, 1.01, 3.6, 5.3, 6.4], "RPBE": [0.04, 1.05, 3.3, 5.0, 6.2], "bonds_at_the_saddle": "C–H 1.35 Å", "log10_prefactor": 14.2}, {"step": "cyclo[CCCH2CHCCCHCH]* → CCH2CHCCCHCHC*", "rev-vdW-DF2": [-0.76, 1.25, 1.0, 3.2, 4.8], "r²SCAN+rVV10": [-0.9, 1.35, -0.1, 2.3, 4.0], "optB88-vdW": [-0.79, 1.19, 1.7, 3.8, 5.3], "RPBE": [-0.77, 1.22, 1.3, 3.5, 5.1], "bonds_at_the_saddle": "C–C 2.02 Å", "log10_prefactor": 14.2}, {"step": "CCH2CHCCCHCHC* → CCHCHCCCHCHC* + H*", "rev-vdW-DF2": [-0.18, 0.79, 6.2, 7.4, 8.3], "r²SCAN+rVV10": [-0.28, 0.78, 6.3, 7.5, 8.4], "optB88-vdW": [-0.1, 0.87, 5.3, 6.7, 7.7], "RPBE": [-0.06, 0.89, 5.1, 6.5, 7.5], "bonds_at_the_saddle": "C–H 1.47 Å", "log10_prefactor": 14.4}, {"step": "(MeCp)* → cyclo[C(CH2)CHCHCHCH]* + H*", "rev-vdW-DF2": [-0.45, 0.55, 7.6, 8.5, 9.1], "r²SCAN+rVV10": [-0.57, 0.52, 8.0, 8.8, 9.3], "optB88-vdW": [-0.39, 0.62, 6.8, 7.8, 8.5], "RPBE": [-0.3, 0.67, 6.3, 7.4, 8.2], "bonds_at_the_saddle": "C–H 1.31 Å", "log10_prefactor": 13.3}, {"step": "cyclo[C(CH2)CHCHCHCH]* → cyclo[C(CH)CHCHCHCH]* + H*", "rev-vdW-DF2": [0.1, 0.78, 6.2, 7.4, 8.2], "r²SCAN+rVV10": [0.04, 0.77, 6.3, 7.4, 8.3], "optB88-vdW": [0.23, 0.91, 4.8, 6.2, 7.2], "RPBE": [0.24, 0.91, 4.8, 6.2, 7.2], "bonds_at_the_saddle": "C–H 1.53 Å", "log10_prefactor": 14.2}, {"step": "cyclo[C(CH)CHCHCHCH]* → CHCHCHCHCCH*", "rev-vdW-DF2": [-0.37, 0.8, 5.0, 6.4, 7.4], "r²SCAN+rVV10": [-0.49, 0.8, 5.0, 6.5, 7.5], "optB88-vdW": [-0.37, 0.82, 4.7, 6.2, 7.3], "RPBE": [-0.37, 0.81, 4.9, 6.3, 7.4], "bonds_at_the_saddle": "C–C 1.97 Å", "log10_prefactor": 13.5}, {"step": "CHCHCHCHCCH* → CHCHCCHCCH* + H*", "rev-vdW-DF2": [-0.09, 0.67, 7.7, 8.7, 9.4], "r²SCAN+rVV10": [-0.19, 0.64, 8.1, 9.0, 9.7], "optB88-vdW": [-0.01, 0.78, 6.6, 7.8, 8.7], "RPBE": [-0.01, 0.75, 6.9, 8.0, 8.8], "bonds_at_the_saddle": "C–H 1.39 Å", "log10_prefactor": 14.6}, {"step": "CHCHCCHCCH* → CHCCHCCH* + CH*", "rev-vdW-DF2": [-0.13, 1.1, 1.7, 3.7, 5.1], "r²SCAN+rVV10": [-0.26, 1.04, 2.3, 4.2, 5.5], "optB88-vdW": [-0.06, 1.11, 1.5, 3.6, 5.0], "RPBE": [-0.18, 1.08, 1.9, 3.9, 5.3], "bonds_at_the_saddle": "C–C 2.05 Å", "log10_prefactor": 13.4}, {"step": "CHCCHCCH* → CHCCHCC* + H*", "rev-vdW-DF2": [0.27, 0.98, 4.1, 5.7, 6.9], "r²SCAN+rVV10": [0.17, 0.96, 4.3, 5.9, 7.0], "optB88-vdW": [0.32, 1.03, 3.5, 5.2, 6.5], "RPBE": [0.32, 1.03, 3.6, 5.3, 6.5], "bonds_at_the_saddle": "C–H 1.51 Å", "log10_prefactor": 14.3}, {"step": "CHCCHCC* → CHCCHC* + C*", "rev-vdW-DF2": [-0.63, 1.21, 1.0, 3.2, 4.7], "r²SCAN+rVV10": [-0.66, 1.31, -0.1, 2.3, 3.9], "optB88-vdW": [-0.55, 1.3, 0.1, 2.4, 4.0], "RPBE": [-0.61, 1.25, 0.6, 2.8, 4.4], "bonds_at_the_saddle": "C–C 1.80 Å", "log10_prefactor": 13.8}, {"step": "CHCCHC* → CCHCC* + H*", "rev-vdW-DF2": [0.35, 1.05, 3.3, 5.0, 6.3], "r²SCAN+rVV10": [0.25, 1.02, 3.5, 5.3, 6.5], "optB88-vdW": [0.39, 1.09, 2.9, 4.7, 6.0], "RPBE": [0.42, 1.11, 2.6, 4.5, 5.8], "bonds_at_the_saddle": "C–H 1.51 Å", "log10_prefactor": 14.2}, {"step": "CH* → C* + H*", "rev-vdW-DF2": [0.09, 1.03, 3.5, 5.2, 6.5], "r²SCAN+rVV10": [0.01, 1.06, 3.3, 5.0, 6.3], "optB88-vdW": [0.13, 1.09, 2.9, 4.8, 6.1], "RPBE": [0.14, 1.08, 3.0, 4.8, 6.1], "bonds_at_the_saddle": "C–H 1.46 Å", "log10_prefactor": 14.3}, {"step": "2 H* → H2*, with no saddle by assumption", "times": "7", "note": "Many starts of H2* fell apart as they relaxed on the learned potential PET-MAD, so the simulation lets it split and rejoin with no saddle, beside any path that has one. DFT didn't test that.", "reaction_energy_eV": {"rev-vdW-DF2": 1.24, "r²SCAN+rVV10": 1.51, "optB88-vdW": 1.13, "RPBE": 1.04}}, {"step": "H2* → H2(g)", "times": "7", "rev-vdW-DF2": [0.05, 0.05, 11.7, 11.6, 11.6], "r²SCAN+rVV10": [0.07, 0.07, 11.5, 11.5, 11.4], "optB88-vdW": [0.06, 0.06, 11.5, 11.5, 11.5], "RPBE": [-0.03, 0.0, 12.6, 12.3, 12.2], "log10_prefactor": 12.1}, {"step": "Ir* → Ir(s)", "reaction_energy_eV": {"rev-vdW-DF2": -0.85, "r²SCAN+rVV10": -0.91, "optB88-vdW": -0.74, "RPBE": -0.7}}]}, {"dose": "N2H4", "sum": "CCHCHCCCHCHC* + CCHCC* + 51/10 N2H4(g) + 2 C* → 51/5 HCN(g) + 19/5 CH4(g)", "steps": [{"step": "CCHCHCCCHCHC* → CHCHCCCHCHC* + C*", "rev-vdW-DF2": [-0.45, 1.45, -1.2, 1.4, 3.2], "r²SCAN+rVV10": [-0.53, 1.59, -2.7, 0.2, 2.2], "optB88-vdW": [-0.36, 1.48, -1.5, 1.2, 3.0], "RPBE": [-0.43, 1.39, -0.5, 2.0, 3.7], "bonds_at_the_saddle": "C–C 2.02 Å", "log10_prefactor": 14.2}, {"step": "CHCHCCCHCHC* → CCHCHCC* + C2H2*", "rev-vdW-DF2": [-0.05, 1.35, -0.7, 1.7, 3.4], "r²SCAN+rVV10": [-0.14, 1.39, -1.1, 1.4, 3.2], "optB88-vdW": [-0.06, 1.36, -0.9, 1.6, 3.3], "RPBE": [-0.1, 1.36, -0.9, 1.6, 3.3], "bonds_at_the_saddle": "C–C 2.02 Å", "log10_prefactor": 13.6}, {"step": "CCHCHCC* → CCHCHC* + C*", "rev-vdW-DF2": [-0.43, 1.38, -0.4, 2.0, 3.8], "r²SCAN+rVV10": [-0.5, 1.5, -1.7, 1.0, 2.9], "optB88-vdW": [-0.3, 1.49, -1.6, 1.1, 3.0], "RPBE": [-0.45, 1.35, -0.1, 2.3, 4.0], "bonds_at_the_saddle": "C–C 1.87 Å", "log10_prefactor": 14.2}, {"step": "CCHCHC* → 2 CHC*", "rev-vdW-DF2": [-0.29, 1.3, 0.1, 2.4, 4.0], "r²SCAN+rVV10": [-0.35, 1.35, -0.5, 1.9, 3.6], "optB88-vdW": [-0.3, 1.29, 0.2, 2.5, 4.1], "RPBE": [-0.27, 1.37, -0.6, 1.8, 3.5], "bonds_at_the_saddle": "C–C 2.00 Å", "log10_prefactor": 13.9}, {"step": "N2H4(g) → N2H4*", "times": "51/10", "rev-vdW-DF2": [-1.96, 0.0, 5.2, 5.1, 5.1], "r²SCAN+rVV10": [-2.23, 0.0, 5.2, 5.1, 5.1], "optB88-vdW": [-1.9, 0.0, 5.2, 5.1, 5.1], "RPBE": [-1.03, 0.0, 5.2, 5.1, 5.1]}, {"step": "N2H4* → NH2NH* + H*", "times": "51/10", "rev-vdW-DF2": [-0.38, 0.66, 8.0, 8.9, 9.5], "r²SCAN+rVV10": [-0.48, 0.71, 7.4, 8.4, 9.2], "optB88-vdW": [-0.36, 0.69, 7.7, 8.7, 9.3], "RPBE": [-0.25, 0.7, 7.6, 8.6, 9.3], "bonds_at_the_saddle": "N–H 1.49 Å", "log10_prefactor": 14.7}, {"step": "NH2NH* → NHNH* + H*", "times": "51/10", "rev-vdW-DF2": [-0.85, 0.7, 7.4, 8.4, 9.1], "r²SCAN+rVV10": [-0.95, 0.71, 7.3, 8.4, 9.1], "optB88-vdW": [-0.79, 0.76, 6.8, 7.9, 8.7], "RPBE": [-0.74, 0.8, 6.3, 7.5, 8.4], "bonds_at_the_saddle": "N–H 1.39 Å", "log10_prefactor": 14.6}, {"step": "NHNH* → 2 NH*", "times": "51/10", "rev-vdW-DF2": [-0.54, 0.55, 8.4, 9.3, 9.9], "r²SCAN+rVV10": [-0.63, 0.62, 7.6, 8.6, 9.4], "optB88-vdW": [-0.51, 0.51, 8.8, 9.6, 10.2], "RPBE": [-0.46, 0.55, 8.4, 9.3, 9.9], "bonds_at_the_saddle": "N–N 2.04 Å", "log10_prefactor": 14.1}, {"step": "NH* → H* + N*", "times": "51/5", "rev-vdW-DF2": [0.27, 1.15, 2.8, 4.6, 5.9], "r²SCAN+rVV10": [0.26, 1.22, 2.0, 4.0, 5.4], "optB88-vdW": [0.3, 1.16, 2.7, 4.5, 5.8], "RPBE": [0.26, 1.09, 3.4, 5.1, 6.3], "bonds_at_the_saddle": "N–H 1.43 Å", "log10_prefactor": 14.7}, {"step": "CCHCC* + H* → CHCCHC*", "rev-vdW-DF2": [-0.35, 0.7, 5.6, 6.9, 7.8], "r²SCAN+rVV10": [-0.25, 0.77, 4.8, 6.2, 7.3], "optB88-vdW": [-0.39, 0.7, 5.6, 6.9, 7.8], "RPBE": [-0.42, 0.69, 5.7, 7.0, 7.9], "bonds_at_the_saddle": "C–H 1.51 Å", "log10_prefactor": 13.0}, {"step": "CHCCHC* → 2 CHC*", "rev-vdW-DF2": [-0.23, 1.36, -0.3, 2.1, 3.9], "r²SCAN+rVV10": [-0.32, 1.38, -0.5, 1.9, 3.7], "optB88-vdW": [-0.22, 1.4, -0.8, 1.7, 3.5], "RPBE": [-0.25, 1.36, -0.3, 2.1, 3.9], "bonds_at_the_saddle": "C–C 1.84 Å", "log10_prefactor": 14.1}, {"step": "C2H2* → 2 CH*", "times": "5", "rev-vdW-DF2": [-0.46, 1.28, 0.3, 2.6, 4.2], "r²SCAN+rVV10": [-0.61, 1.28, 0.4, 2.7, 4.3], "optB88-vdW": [-0.34, 1.27, 0.4, 2.7, 4.3], "RPBE": [-0.44, 1.28, 0.3, 2.6, 4.2], "bonds_at_the_saddle": "C–C 2.02 Å", "log10_prefactor": 13.9}, {"step": "CH* → C* + H*", "times": "31/5", "values": "as above"}, {"step": "CHC* + H* → C2H2*", "times": "4", "rev-vdW-DF2": [-0.21, 0.73, 5.1, 6.5, 7.4], "r²SCAN+rVV10": [-0.11, 0.81, 4.2, 5.8, 6.8], "optB88-vdW": [-0.27, 0.73, 5.1, 6.5, 7.4], "RPBE": [-0.26, 0.72, 5.2, 6.6, 7.5], "bonds_at_the_saddle": "C–H 1.47 Å", "log10_prefactor": 12.9}, {"step": "CH* + H* → CH2*", "times": "19/5", "rev-vdW-DF2": [0.81, 1.09, 1.9, 3.9, 5.3], "r²SCAN+rVV10": [0.95, 1.15, 1.2, 3.3, 4.8], "optB88-vdW": [0.68, 1.08, 1.9, 3.9, 5.3], "RPBE": [0.71, 1.07, 2.0, 4.0, 5.4], "bonds_at_the_saddle": "C–H 1.45 Å", "log10_prefactor": 13.4}, {"step": "CH2* + H* → CH3*", "times": "19/5", "rev-vdW-DF2": [0.41, 0.53, 7.2, 8.3, 9.0], "r²SCAN+rVV10": [0.46, 0.58, 6.7, 7.9, 8.7], "optB88-vdW": [0.39, 0.54, 7.2, 8.2, 9.0], "RPBE": [0.36, 0.51, 7.5, 8.5, 9.2], "bonds_at_the_saddle": "C–H 1.55 Å", "log10_prefactor": 12.9}, {"step": "CH3* + H* → CH4*", "times": "19/5", "rev-vdW-DF2": [0.41, 0.77, 5.6, 7.1, 8.2], "r²SCAN+rVV10": [0.62, 0.89, 4.2, 6.0, 7.3], "optB88-vdW": [0.26, 0.72, 6.0, 7.5, 8.5], "RPBE": [-0.02, 0.63, 7.0, 8.3, 9.3], "bonds_at_the_saddle": "C–H 1.43 Å", "log10_prefactor": 13.8}, {"step": "CH4* → CH4(g)", "times": "19/5", "rev-vdW-DF2": [0.14, 0.14, 11.2, 11.3, 11.3], "r²SCAN+rVV10": [0.2, 0.2, 10.6, 10.8, 10.9], "optB88-vdW": [0.18, 0.18, 10.8, 11.0, 11.1], "RPBE": [-0.11, 0.0, 13.0, 13.1, 13.1], "log10_prefactor": 12.6}, {"step": "C* + N* → CN*", "times": "51/5", "rev-vdW-DF2": [0.03, 1.57, -4.4, -1.4, 0.6], "r²SCAN+rVV10": [0.06, 1.68, -5.6, -2.4, -0.2], "optB88-vdW": [-0.06, 1.44, -2.9, -0.2, 1.7], "RPBE": [0.01, 1.53, -3.9, -1.0, 1.0], "bonds_at_the_saddle": "C–N 2.01 Å", "log10_prefactor": 12.4}, {"step": "CN* + H* → HCN*", "times": "51/5", "rev-vdW-DF2": [0.0, 0.71, 5.2, 6.6, 7.5], "r²SCAN+rVV10": [0.14, 0.79, 4.3, 5.8, 6.9], "optB88-vdW": [-0.03, 0.71, 5.2, 6.5, 7.5], "RPBE": [-0.03, 0.72, 5.2, 6.5, 7.5], "bonds_at_the_saddle": "C–H 1.44 Å", "log10_prefactor": 12.8}, {"step": "HCN* → HCN(g)", "times": "51/5", "rev-vdW-DF2": [2.28, 2.28, -6.6, -2.4, 0.5], "r²SCAN+rVV10": [2.52, 2.52, -9.1, -4.5, -1.3], "optB88-vdW": [2.14, 2.14, -5.0, -1.2, 1.6], "RPBE": [1.49, 1.49, 1.9, 4.6, 6.4], "log10_prefactor": 17.6}]}]}, "competing_reactions": {"fastest_steps_of_each_reactant_and_ligand": {"Ir(MeCp)(cod)*": [{"step": "Ir(MeCp)(cod)* → Ir(cod)* + (MeCp)*", "values": "as above"}, {"step": "Ir(MeCp)(cod)* + H* → Ir(cod)* + MeCpH*", "note": "Its top isn't a converged saddle, but is held where a learned potential's was.", "rev-vdW-DF2": [-3.34, 0.08, 11.2, 11.3, 11.4], "r²SCAN+rVV10": [-3.5, 0.03, 11.8, 11.7, 11.7], "optB88-vdW": [-3.34, 0.14, 10.6, 10.8, 10.9], "RPBE": [-2.68, 0.18, 10.2, 10.4, 10.6], "log10_prefactor": 12.0}, {"step": "Ir(MeCp)(cod)* → Ir(cyclo[CCH2CH2CHCHCH2CH2CH])(MeCp)* + H*", "rev-vdW-DF2": [-3.46, 0.65, 8.1, 9.0, 9.6], "r²SCAN+rVV10": [-3.86, 0.58, 8.7, 9.5, 10.1], "optB88-vdW": [-3.24, 0.67, 7.9, 8.8, 9.5], "RPBE": [-2.0, 0.94, 5.0, 6.4, 7.5], "bonds_at_the_saddle": "C–H 1.56 Å", "log10_prefactor": 14.7}, {"step": "Ir(MeCp)(cod)* → Ir(MeCp)(cod)(g)", "rev-vdW-DF2": [1.7, 1.7, 0.1, 3.2, 5.3], "r²SCAN+rVV10": [2.11, 2.11, -4.2, -0.4, 2.3], "optB88-vdW": [1.71, 1.71, 0.0, 3.1, 5.2], "RPBE": [-0.1, 0.0, 13.0, 13.1, 13.1], "log10_prefactor": 18.1}], "N2H4*": [{"step": "N2H4* → 2 NH2*", "rev-vdW-DF2": [-2.11, 0.26, 11.2, 11.6, 11.8], "r²SCAN+rVV10": [-2.27, 0.35, 10.2, 10.8, 11.2], "optB88-vdW": [-2.13, 0.22, 11.6, 11.9, 12.2], "RPBE": [-2.05, 0.23, 11.5, 11.9, 12.1], "bonds_at_the_saddle": "N–N 1.86 Å", "log10_prefactor": 13.9}, {"step": "N2H4* → NH2NH* + H*", "values": "as above"}, {"step": "N2H4* → N2H4(g)", "rev-vdW-DF2": [1.96, 1.96, -2.6, 0.9, 3.3], "r²SCAN+rVV10": [2.23, 2.23, -5.4, -1.4, 1.3], "optB88-vdW": [1.9, 1.9, -2.0, 1.4, 3.7], "RPBE": [1.03, 1.03, 7.3, 9.0, 10.2], "log10_prefactor": 18.1}], "(MeCp)*": [{"step": "(MeCp)* → cyclo[C(CH2)CHCHCHCH]* + H*", "values": "as above"}], "cod*": [{"step": "cod* → cyclo[CH2CH2CHCHCH2CHCHCH]* + H*", "rev-vdW-DF2": [-0.71, 0.35, 9.4, 10.0, 10.4], "r²SCAN+rVV10": [-0.87, 0.33, 9.7, 10.2, 10.6], "optB88-vdW": [-0.64, 0.4, 8.9, 9.6, 10.0], "RPBE": [-0.58, 0.43, 8.6, 9.3, 9.8], "bonds_at_the_saddle": "C–H 1.18 Å", "log10_prefactor": 13.1}, {"step": "cod* → cyclo[CCH2CH2CHCHCH2CH2CH]* + H*", "rev-vdW-DF2": [-0.25, 0.53, 9.2, 9.9, 10.5], "r²SCAN+rVV10": [-0.43, 0.51, 9.4, 10.1, 10.6], "optB88-vdW": [-0.1, 0.6, 8.5, 9.3, 9.9], "RPBE": [-0.06, 0.6, 8.5, 9.4, 10.0], "bonds_at_the_saddle": "C–H 1.51 Å", "log10_prefactor": 14.6}, {"step": "cod* → cod(g)", "rev-vdW-DF2": [2.84, 2.84, -11.4, -6.1, -2.4], "r²SCAN+rVV10": [3.3, 3.3, -16.3, -10.1, -5.8], "optB88-vdW": [2.72, 2.72, -10.1, -5.0, -1.5], "RPBE": [0.82, 0.82, 10.1, 11.7, 12.7], "log10_prefactor": 18.9}]}, "the_precursor_alone": {"about": "One dose and purge of the precursor on the clean face at 400 °C, in rev-vdW-DF2's simulation.", "gases_given_off_less_taken_up_per_nm2": {"H2(g)": 8.7, "Ir(MeCp)(cod)(g)": -1.2}, "left_on_each_nm2": {"CCHCC*": 1.9, "C*": 1.6, "CCHCHCCCHCHC*": 0.86, "CCHCHCC*": 0.16}, "one_of_its_routes": "Ir(MeCp)(cod)(g) → Ir(s) + CCHCHCCCHCHC* + 3/2 CCHCC* + 27/4 H2(g)", "steps": [{"step": "Ir(MeCp)(cod)(g) → Ir(MeCp)(cod)*", "values": "as above"}, {"step": "Ir(MeCp)(cod)* → Ir(cod)* + (MeCp)*", "values": "as above"}, {"step": "Ir(cod)* → Ir(cyclo[CCH2CH2CHCHCH2CH2CH])* + H*", "values": "as above"}, {"step": "Ir(cyclo[CCH2CH2CHCHCH2CH2CH])* → Ir* + cyclo[CCH2CH2CHCHCH2CH2CH]*", "values": "as above"}, {"step": "cyclo[CCH2CH2CHCHCH2CH2CH]* → cyclo[CCCH2CH2CHCHCH2CH2]* + H*", "values": "as above"}, {"step": "cyclo[CCCH2CH2CHCHCH2CH2]* → cyclo[CCCH2CH2CCHCH2CH2]* + H*", "values": "as above"}, {"step": "cyclo[CCCH2CH2CCHCH2CH2]* → cyclo[CCCH2CH2CCCH2CH2]* + H*", "values": "as above"}, {"step": "cyclo[CCCH2CH2CCCH2CH2]* → cyclo[CCCH2CH2CCCH2CH]* + H*", "values": "as above"}, {"step": "cyclo[CCCH2CH2CCCH2CH]* → cyclo[CCCH2CH2CCCHCH]* + H*", "values": "as above"}, {"step": "cyclo[CCCH2CH2CCCHCH]* → cyclo[CCCH2CHCCCHCH]* + H*", "values": "as above"}, {"step": "cyclo[CCCH2CHCCCHCH]* → CCH2CHCCCHCHC*", "values": "as above"}, {"step": "CCH2CHCCCHCHC* → CCHCHCCCHCHC* + H*", "values": "as above"}, {"step": "(MeCp)* → cyclo[C(CH2)CHCHCHCH]* + H*", "values": "as above"}, {"step": "cyclo[C(CH2)CHCHCHCH]* → cyclo[C(CH)CHCHCHCH]* + H*", "values": "as above"}, {"step": "cyclo[C(CH)CHCHCHCH]* → CHCHCHCHCCH*", "values": "as above"}, {"step": "CHCHCHCHCCH* → CHCHCCHCCH* + H*", "values": "as above"}, {"step": "CHCHCCHCCH* → CHCHCCHCC* + H*", "rev-vdW-DF2": [0.18, 0.94, 4.5, 6.1, 7.2], "r²SCAN+rVV10": [0.07, 0.92, 4.7, 6.2, 7.3], "optB88-vdW": [0.25, 1.0, 3.9, 5.5, 6.7], "RPBE": [0.23, 0.98, 4.1, 5.7, 6.9], "bonds_at_the_saddle": "C–H 1.48 Å", "log10_prefactor": 14.3}, {"step": "CHCHCCHCC* → CCHCC* + C2H2*", "rev-vdW-DF2": [0.06, 1.3, -0.1, 2.2, 3.9], "r²SCAN+rVV10": [0.03, 1.33, -0.4, 2.0, 3.6], "optB88-vdW": [0.06, 1.31, -0.2, 2.1, 3.8], "RPBE": [0.02, 1.31, -0.2, 2.1, 3.8], "bonds_at_the_saddle": "C–C 2.07 Å", "log10_prefactor": 13.6}, {"step": "C2H2* → CHC* + H*", "rev-vdW-DF2": [0.21, 0.94, 4.5, 6.1, 7.2], "r²SCAN+rVV10": [0.11, 0.92, 4.7, 6.2, 7.3], "optB88-vdW": [0.27, 1.0, 3.9, 5.6, 6.8], "RPBE": [0.26, 0.98, 4.1, 5.7, 6.9], "bonds_at_the_saddle": "C–H 1.47 Å", "log10_prefactor": 14.3}, {"step": "CHC* → C2* + H*", "times": "1/2", "rev-vdW-DF2": [0.73, 1.34, 0.0, 2.3, 3.9], "r²SCAN+rVV10": [0.7, 1.37, -0.4, 2.0, 3.7], "optB88-vdW": [0.73, 1.35, -0.1, 2.2, 3.9], "RPBE": [0.8, 1.4, -0.7, 1.7, 3.4], "bonds_at_the_saddle": "C–H 1.58 Å", "log10_prefactor": 14.1}, {"step": "CHC* + C2* → CCHCC*", "times": "1/2", "rev-vdW-DF2": [-0.15, 1.32, -1.1, 1.3, 3.0], "r²SCAN+rVV10": [-0.13, 1.36, -1.7, 0.9, 2.7], "optB88-vdW": [-0.12, 1.32, -1.2, 1.3, 3.0], "RPBE": [-0.13, 1.35, -1.6, 1.0, 2.8], "bonds_at_the_saddle": "C–C 2.11 Å", "log10_prefactor": 12.9}, {"step": "2 H* → H2*, with no saddle by assumption", "times": "27/4", "values": "as above"}, {"step": "H2* → H2(g)", "times": "27/4", "values": "as above"}, {"step": "Ir* → Ir(s)", "values": "as above"}]}, "by_thermodynamics": {"about": "Each reactant's most favourable overall reaction by itself or with the film, whatever its rate, among the calculated solids and this network's gases, by rev-vdW-DF2's free energy at 300 °C.", "Ir(MeCp)(cod)": {"reaction": "Ir(MeCp)(cod)(g) → Ir(s) + 37/4 C(s) + 19/4 CH4(g)", "electronic energy, and free energy at 200, 300 and 400 °C with each gas at 1 bar, in eV": {"rev-vdW-DF2": [-5.68, -8.34, -8.84, -9.31], "r²SCAN+rVV10": [-5.86, -8.53, -9.02, -9.5], "optB88-vdW": [-5.87, -8.53, -9.03, -9.5], "RPBE": [-5.0, -7.67, -8.16, -8.64]}, "agreement": "The functionals agree on the sign at 300 °C, where they differ by up to 0.87 eV, or 10% of its mean size."}, "N2H4": {"reaction": "N2H4(g) → 2 H2(g) + N2(g)", "electronic energy, and free energy at 200, 300 and 400 °C with each gas at 1 bar, in eV": {"rev-vdW-DF2": [-0.21, -1.88, -2.13, -2.38], "r²SCAN+rVV10": [-0.06, -1.73, -1.98, -2.23], "optB88-vdW": [-0.34, -2.0, -2.25, -2.51], "RPBE": [-0.4, -2.07, -2.32, -2.57]}, "agreement": "The functionals agree on the sign at 300 °C, where they differ by up to 0.34 eV, or 16% of its mean size."}}, "decomposition_in_the_gas": {"method": "Single points in Gaussian bases in our DFT code, on PBE0-D3(BJ) structures, for the single steps that a search with the learned potential OrbMol-v2 found likeliest. Saddles have transition-state theory's rates, and bonds that break without one a ceiling, from rejoining at every collision. The rates are for 10 Pa of the vapour in 100 Pa of N2, and are forward ones alone, so less is lost where the products rejoin. Surfaces, chains and routes of several steps aren't counted, and can be far faster. Against 5 measured rates of silanes' and aluminium alkyls' eliminations at high pressure, the rates were off by a mean factor of 18.1 in ωB97M-V, 19.8 in PBE0-D3(BJ) and 86.0 in r²SCAN-D4. As free-energy barriers, in ωB97M-V, 8 differences between them of over 0.2 eV (0.68 on average) were 29% off, and 100% had the right sign. So ωB97M-V missed our pass mark (tenfold, with differences under 50% off and 85% right in sign). No transition metal's rate was checked, nor the slowing at low pressure. These rates aren't in the simulation.", "Ir(MeCp)(cod)": {"fastest_at_400_°C": "Ir(MeCp)(cod) → Ir(cyclo[CH2CH2CHCHCH2CHCHCH])(MeCp) + H", "doubts": ["A cyclic diene can pass its hydrogens to the metal and on to another ligand, or lose them as H2, in several steps, which the total lacks."], "log10 of a ceiling on the calculated channels' forward rate per second at 200, 300 and 400 °C": {"ωB97M-V": [-23.8, -17.2, -12.4], "PBE0-D3(BJ)": [-21.4, -15.3, -10.9], "r²SCAN-D4": [-20.0, -14.2, -10.0], "ωB97M(2)": [-23.6, -16.8, -12.2]}}, "N2H4": {"fastest_at_400_°C": "N2H4 → 2 NH2", "doubts": ["The total lacks N2H4 → NHNH + H2, which has no rate but may be faster."], "log10 of a ceiling on the calculated channels' forward rate per second at 200, 300 and 400 °C": {"ωB97M-V": [-16.7, -11.6, -8.0], "PBE0-D3(BJ)": [-16.1, -11.1, -7.6], "r²SCAN-D4": [-13.5, -9.0, -5.9], "ωB97M(2)": [-16.8, -11.7, -8.1], "CCSD(T)": [-15.6, -10.7, -7.3]}}}}, "simulated_growth": {"about": "Simulated every 25 °C. Growth is the metal's atoms a nm² in the last cycle, and counts from 0.15. It's unlimited, as in chemical vapour deposition, if it's over 30 or if a dose of the precursor by itself still deposits over a quarter as much after 200 to 1,900 s of it, on the shared steps, which lack any traps or routes that this cycle's add. That deposit may then still be changing, by tenfold or more. What one reactant deposits otherwise is named at about that share, and etching is a net loss of the metal. Such rates assume an endless supply of gas. Self-limited growth needn't be saturated, since the cycle may clear the residues that stop a reactant by itself. A window is where growth is self-limited, the metal's share of the deposit is within 9 at.% of the film's, the precursor doesn't go on depositing with its residues, and no foreign solid is named. One is named only if it's favoured at the end of every dose (in unlimited growth, of the precursor's), among the elements and the incomplete set of compounds, nearly all binary, that were calculated. The face also has to hold over one atom a nm² of each of its foreign elements, even if only in whole ligands, so a solid may be favoured within a window too. Of several, the one that gains most for each of its atoms is named, though another may be more stable. Where the cycles swing, and no solid passes that test in all of them, one that passes it in over half of them is named. All four functionals put every checked deposition from a halide, a carbonyl or RuO4 too far uphill, by about half of its enthalpy's mean size, so a lack of growth, or etching, may be false even where they agree.", "doubt": "The precursor's carbon has no sink in the model's main runs, so any that stays shuts the face, and limits the growth by assumption. A lack of deposition by the precursor alone, or a window's upper end, is therefore no sign that it's stable. In the other limit, if its carbon can also become graphite with no barrier, which may be too easy, the precursor alone first goes on depositing at 325 °C in rev-vdW-DF2. Only bare C atoms and chains become graphite, so any other fragments can jam the face, and delay that by over 100 K. At 325 °C in optB88-vdW the cycles don't settle, but swing, and their mean is given. Such swings need the model's uniform layer, and may not be real. Whether rev-vdW-DF2 has a window rests on which adsorbates are assumed to crowd each other.", "rev-vdW-DF2": {"outcomes": {"50 to 300 °C": "no growth of Ir, with solid C favoured", "325 to 650 °C": "self-limited growth"}, "°C": [100, 150, 200, 250, 300, 350, 400], "Ir in a cycle": [0, 0, 0, 0, 0.029, 0.76, 0.86], "Ir from the precursor alone, with no sink for its carbon": [0, 0, 0, 0, 0, 0, 0], "Ir from the precursor alone, if its residues can form solids, and its carbon graphite, with no barrier": [0, 0, 0, 0, 0.0065, 4.0, 73], "C left in broken ligands by its first dose": [20, 22, 22, 21, 21, 20, 17], "at_300_°C_where_the_cycles_give_no_growth": {"left_on_each_nm2": {"C*": 6.7}, "most_limiting_step": "NHNH* → NHN* + H*, in the dose and purge of N2H4. Its barrier on the bare face is 1.15 eV. Made ten times faster both ways, it raises the growth a few cycles later from 0.029 to 0.11, the most of 50 tried that pile up no residue. Over the last 20 of 200 more cycles the mean growth is 0.11 with that haste, and 0.029 without."}}, "r²SCAN+rVV10": {"outcomes": {"50 to 300 °C": "no growth of Ir, with solid C favoured", "325 to 350 °C": "no growth of Ir", "375 to 650 °C": "self-limited growth"}, "°C": [100, 150, 200, 250, 300, 350, 400], "Ir in a cycle": [0, 0, 0, 0, 0.017, 0.15, 0.78], "Ir from the precursor alone, with no sink for its carbon": [0, 0, 0, 0, 0, 0, 0], "Ir from the precursor alone, if its residues can form solids, and its carbon graphite, with no barrier": [0, 0, 0, 0, 0, 1.8, 2.1], "C left in broken ligands by its first dose": [22, 24, 23, 23, 22, 21, 20], "at_350_°C_where_the_cycles_give_no_growth": {"left_on_each_nm2": {"C*": 6.3}, "most_limiting_step": "NHNH* → NHN* + H*, in the dose and purge of N2H4. Its barrier on the bare face is 1.20 eV. Made ten times faster both ways, it raises the growth a few cycles later from 0.15 to 0.52, the most of 53 tried that pile up no residue. Over the last 20 of 200 more cycles the mean growth is 0.52 with that haste, and 0.15 without."}}, "optB88-vdW": {"outcomes": {"50 to 300 °C": "no growth of Ir, with solid C favoured", "325 to 650 °C": "self-limited growth"}, "°C": [100, 150, 200, 250, 300, 350, 400], "Ir in a cycle": [0, 0, 0, 0, 0.013, 1.1, 1.4], "Ir from the precursor alone, with no sink for its carbon": [0, 0, 0, 0, 0, 0, 0], "Ir from the precursor alone, if its residues can form solids, and its carbon graphite, with no barrier": [0, 0, 0, 0, 0.0058, 2.1, 38], "still_changing_in_the_last_cycle": "300 °C", "where_the_layer_swings_from_cycle_to_cycle_so_that_the_last_ones'_mean_is_given": "325 °C", "C left in broken ligands by its first dose": [18, 21, 21, 21, 21, 20, 20], "at_300_°C_where_the_cycles_give_no_growth": {"left_on_each_nm2": {"CCHCHCCCHCHC*": 2.8, "CCHCC*": 0.56, "CCHCHC*": 0.097}, "most_limiting_step": "NHNH* → NHN* + H*, in the dose and purge of N2H4. Made ten times faster both ways, it raises the growth a few cycles later from 0.011 to 0.065, the most of 7 tried that pile up no residue. Over the last 20 of 200 more cycles the mean growth is 0.28 with that haste, and 0.00047 without."}}, "RPBE": {"outcomes": {"50 to 650 °C": "no growth of Ir"}, "°C": [100, 150, 200, 250, 300, 350, 400], "Ir in a cycle": [0, 0, 0, 0, 0, 0, 0], "Ir from the precursor alone, with no sink for its carbon": [0, 0, 0, 0, 0, 0, 0], "Ir from the precursor alone, if its residues can form solids, and its carbon graphite, with no barrier": [0, 0, 0, 0, 0, 0, 0], "C left in broken ligands by its first dose": [0, 0, 0, 0.0079, 0.014, 0.024, 0.038], "at_400_°C_where_the_cycles_give_no_growth": {"left_on_each_nm2": {}, "most_limiting_step": "Ir(MeCp)(cod)* → Ir(cod)* + (MeCp)*, in the dose and purge of Ir(MeCp)(cod). Its barrier on the bare face is 0.23 eV. Made ten times faster both ways, it raises the growth a few cycles later from 0.0027 to 0.023, the most of 55 tried that pile up no residue. Over the last 20 of 200 more cycles the mean growth is 0.023 with that haste, and 0.0027 without."}}, "rev-vdW-DF2, if every adsorbate crowds every other": {"50 to 375 °C": "no growth of Ir, with solid C favoured", "400 °C": "self-limited growth, with solid C favoured", "425 to 650 °C": "self-limited growth"}}, "one_simulated_cycle": {"about": "Cycle 6 of rev-vdW-DF2's simulation at 375 °C, on each nm². Only the largest amounts are given.", "doses": [{"dose": "Ir(MeCp)(cod)", "gases_given_off_less_taken_up": {"H2(g)": 5.5, "Ir(MeCp)(cod)(g)": -0.81}, "left_after_its_purge": {"C*": 3.4, "CCHCC*": 1.0, "CCHCHCCCHCHC*": 0.76, "CCHCHCC*": 0.089}}, {"dose": "N2H4", "gases_given_off_less_taken_up": {"N2H4(g)": -18000000, "H2(g)": 16000000, "NH3(g)": 14000000, "N2(g)": 11000000, "HCN(g)": 6.5, "CH4(g)": 3.2, "C2H4(g)": 0.82}, "left_after_its_purge": {"C*": 2.9}}]}, "simulated_window_up_to_400_°C": {"rev-vdW-DF2": "325 to 400 °C", "r²SCAN+rVV10": "375 to 400 °C", "optB88-vdW": "325 to 400 °C", "RPBE": "none", "agreement": "The functionals disagree on whether there is one.", "rev-vdW-DF2, if every adsorbate crowds every other": "none", "rev-vdW-DF2, if the steps whose tops weren't found have no barrier": "325 to 400 °C", "what the precursor's own deposition leaves of each window if its carbon can also become graphite with no barrier": {"rev-vdW-DF2": "none", "r²SCAN+rVV10": "none", "optB88-vdW": "none"}, "caveat": "Within rev-vdW-DF2's window, a long dose of the precursor by itself favours solid C. It might go on decomposing on that solid, which the model can't show, so a real window may end far lower.", "solids_within_a_cycle": "At 375 °C rev-vdW-DF2 favours solid C after Ir(MeCp)(cod), by 0.94 eV an atom. The model keeps such atoms on top, for another dose to remove, so a real film may be less pure, or that solid."}}